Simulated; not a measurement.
{"material": "amorphous ZrO₂ on monolayer WS₂", "family": "amorphous insulators on monolayer channels", "design": {"channel": "WS2", "host": "Zr", "guest": null, "share": 0.2, "nitrogen": 0}, "what": "one periodic stack of amorphous ZrO₂ and monolayer WS₂, with two interfaces", "formula": "W12Zr37H8O78S24", "method": "A stack is periodic, with one perfect trigonal prismatic sheet of 12 formula units between the two faces of a film of the insulator. The film was melted and quenched alone by the learned potential PET-MAD, with every mass set to 25 u, and four hydrogens on each face, which extra anions balance (two H₂O in an oxide). Restraints kept it within 21 Å, the anions apart, and each hydrogen on an anion near its face. That potential, with D3's dispersion, laid the sheet on the film and set the stack's height. Then r²SCAN+rVV10 relaxed its atoms for up to about eight steps at Γ, and r²SCAN at one other k-point lined up the sheet and the film's middle by the potentials at their atoms. The insulator's edges are medians over 6 cells of the glass alone, which PET-MAD quenched and r²SCAN relaxed. They are from PBE0 with 1/ε∞ of exact exchange, in one snapshot of PET-MAD's zero-point and 300 K vibrations. The sheet is cut from the 2H crystal, as r²SCAN+rVV10 relaxes that. Its edges are the free sheet's in HSE06, each moved as spin–orbit coupling moves r²SCAN's. The code is our DFT code, but for the crystal, the spin–orbit shifts and the glass's ε∞, which are VASP's.", "check_against_measurements": {"summary": "This method failed its check, against 20 barriers for holes by photoemission on MoS₂ and WS₂ of one or more layers. A change of insulator was 1.31 eV off (root mean square), where 0.5 was allowed and predicting no change gives 1.28. The values were 1.0 eV off, and the worst, one each of TiO₂ and ZnO, 2.5 eV. Three changes of channel on silica were 0.95 eV off, against 0.57. Six conduction edges by internal photoemission were from 0.4 eV too low to 1.4 eV too high. These figures are from before hydrogen was tethered to the anions in the melt. The channel's gap, which the barrier for electrons subtracts, is unchecked, as are the density, the permittivity and the bonds.", "properties": {}}, "caveats": ["The barriers rest on the dipoles of the film's faces, which the potential and the assumed amount of hydrogen set, and the standard errors leave that out. The potential feels no long-range field, and nothing keeps a film unpolarised. So a stack's barriers are for the film's middle, between faces whose own can differ by 2 eV. An insulator that is grown on a sheet may meet it quite differently, and its screening of the sheet's gap isn't included.", "A stack has a gap if r²SCAN gives it over 0.3 eV at its one k-point. The others are averaged in, and the mean is unsound if they are the majority.", "By our own rule, a cell is partly crystallised if its cations' strongest Bragg peak is over half a perfect crystal's. Glassy ones have 0.15 to 0.4 of it, and some lie between.", "The hybrid's gaps of these glasses can miss those of real films by about 2 eV either way. Silica's is 9.9 eV against a measured 8.9 (Afanas'ev and Stesmans, 2000).", "The quick quench leaves defects in some films, such as molecules of water, or silicon with under four anions."], "against_photoemission": "In this design's mean, the barrier for holes is 0.22 eV below one group's measured value.", "this_stack": {"electron_barrier_ev": 1.729, "hole_barrier_ev": 1.629, "r2scan_gap_at_one_k_point_ev": 2.465}, "mean_of_all_stacks": {"electron_barrier_ev": 1.363, "hole_barrier_ev": 1.994, "percent_with_a_gap": 100.0}, "partly_crystallised": false, "strongest_bragg_peak_of_the_cations": 0.32, "closest_pair_across_without_hydrogen": {"atoms": "S–O", "angstrom": 2.98}, "hydrogens_on_no_anion": 0, "oxygens_with_two_or_more_hydrogens": 0, "quench_ps": 13.8, "structure_from_learned_potential": {"lattice_angstrom": [[10.97, 0.0, 0.0], [-5.485, 9.5, 0.0], [0.0, 0.0, 24.268]], "sites_fractional": [["W", 0.1528, 0.6535, 0.0574], ["S", 0.8205, 0.3198, 0.9924], ["S", 0.8208, 0.3222, 0.1213], ["W", 0.3215, 0.9885, 0.0574], ["S", 0.988, 0.6544, 0.9921], ["S", 0.9853, 0.6529, 0.1205], ["W", 0.1536, 0.1551, 0.0568], ["S", 0.82, 0.8209, 0.9929], ["S", 0.8213, 0.8205, 0.1214], ["W", 0.3202, 0.4878, 0.0578], ["S", 0.9867, 0.1542, 0.9927], ["S", 0.9879, 0.1549, 0.1217], ["W", 0.4878, 0.8213, 0.0583], ["S", 0.1544, 0.4881, 0.9931], ["S", 0.1534, 0.488, 0.122], ["W", 0.4877, 0.3211, 0.0568], ["S", 0.1547, 0.9877, 0.9928], ["S", 0.1537, 0.9884, 0.1204], ["W", 0.6536, 0.654, 0.0573], ["S", 0.3212, 0.322, 0.9926], ["S", 0.3206, 0.3206, 0.1211], ["W", 0.821, 0.988, 0.0575], ["S", 0.4862, 0.6552, 0.9941], ["S", 0.4878, 0.6543, 0.1223], ["W", 0.6543, 0.1543, 0.0574], ["S", 0.3208, 0.8211, 0.9941], ["S", 0.3195, 0.8211, 0.1219], ["W", 0.8201, 0.487, 0.0561], ["S", 0.4876, 0.1538, 0.9928], ["S", 0.4875, 0.1553, 0.1216], ["W", 0.9868, 0.82, 0.0566], ["S", 0.6528, 0.4879, 0.992], ["S", 0.6547, 0.4878, 0.1209], ["W", 0.9872, 0.3209, 0.0573], ["S", 0.6539, 0.987, 0.9936], ["S", 0.6546, 0.9883, 0.1222], ["Zr", 0.0158, 0.4092, 0.7131], ["O", 0.2184, 0.3541, 0.6149], ["O", 0.9655, 0.5854, 0.5219], ["Zr", 0.9091, 0.5799, 0.608], ["Zr", 0.1468, 0.2814, 0.4393], ["O", 0.6149, 0.6658, 0.8814], ["Zr", 0.4899, 0.8753, 0.5231], ["O", 0.0945, 0.8051, 0.227], ["Zr", 0.0264, 0.2514, 0.5612], ["Zr", 0.1273, 0.8297, 0.722], ["O", 0.5465, 0.0345, 0.6366], ["Zr", 0.75, 0.0539, 0.631], ["O", 0.4044, 0.229, 0.5041], ["O", 0.1827, 0.9767, 0.5542], ["O", 0.4622, 0.1721, 0.6935], ["O", 0.4012, 0.7424, 0.4561], ["Zr", 0.4185, 0.1527, 0.7736], ["O", 0.4937, 0.3819, 0.2345], ["Zr", 0.8182, 0.9308, 0.4573], ["O", 0.9252, 0.1137, 0.2988], ["O", 0.5661, 0.5802, 0.3294], ["O", 0.3743, 0.6443, 0.3616], ["O", 0.7743, 0.5544, 0.8468], ["O", 0.4353, 0.0202, 0.5345], ["Zr", 0.4643, 0.917, 0.7083], ["O", 0.64, 0.7499, 0.4941], ["O", 0.3958, 0.5177, 0.8104], ["Zr", 0.8532, 0.5313, 0.7781], ["O", 0.4215, 0.723, 0.6634], ["Zr", 0.576, 0.4927, 0.8282], ["O", 0.9615, 0.3841, 0.3086], ["O", 0.4554, 0.7687, 0.7663], ["Zr", 0.6419, 0.7023, 0.5781], ["O", 0.6872, 0.8183, 0.3905], ["O", 0.5822, 0.089, 0.7698], ["O", 0.6359, 0.6645, 0.7676], ["Zr", 0.2705, 0.0254, 0.4742], ["O", 0.1773, 0.6774, 0.3265], ["O", 0.9801, 0.1207, 0.6297], ["O", 0.449, 0.2791, 0.8526], ["O", 0.2007, 0.3231, 0.3545], ["O", 0.2171, 0.8181, 0.4506], ["O", 0.8762, 0.3601, 0.7808], ["O", 0.0319, 0.2375, 0.7398], ["O", 0.7145, 0.3763, 0.4717], ["Zr", 0.7688, 0.2191, 0.4782], ["Zr", 0.4243, 0.1101, 0.3362], ["Zr", 0.7696, 0.6946, 0.3584], ["O", 0.9856, 0.7731, 0.6519], ["O", 0.968, 0.0897, 0.4078], ["O", 0.8146, 0.1985, 0.5656], ["Zr", 0.0043, 0.9457, 0.5979], ["Zr", 0.0642, 0.7723, 0.3057], ["O", 0.5985, 0.5988, 0.6598], ["O", 0.2037, 0.1213, 0.4202], ["O", 0.4953, 0.9663, 0.3407], ["Zr", 0.4389, 0.595, 0.7206], ["Zr", 0.779, 0.1306, 0.7626], ["O", 0.3964, 0.3876, 0.7077], ["O", 0.5981, 0.5086, 0.5329], ["Zr", 0.365, 0.0566, 0.612], ["O", 0.7241, 0.4226, 0.6121], ["Zr", 0.0734, 0.0891, 0.3362], ["O", 0.6193, 0.878, 0.5809], ["O", 0.9258, 0.0019, 0.5315], ["O", 0.2727, 0.1613, 0.2977], ["O", 0.8001, 0.8602, 0.6386], ["O", 0.3115, 0.9344, 0.7647], ["O", 0.1356, 0.4661, 0.5424], ["O", 0.6238, 0.2021, 0.2845], ["O", 0.8432, 0.7173, 0.5631], ["O", 0.429, 0.2758, 0.6096], ["O", 0.4523, 0.114, 0.421], ["Zr", 0.1574, 0.4868, 0.3372], ["O", 0.8807, 0.6117, 0.3297], ["Zr", 0.577, 0.3855, 0.6739], ["O", 0.6528, 0.5533, 0.4228], ["O", 0.9575, 0.878, 0.3266], ["O", 0.2379, 0.9261, 0.3477], ["Zr", 0.4019, 0.393, 0.3029], ["Zr", 0.1585, 0.6215, 0.4905], ["O", 0.2363, 0.1403, 0.7605], ["Zr", 0.2572, 0.5709, 0.6137], ["Zr", 0.5853, 0.8091, 0.8304], ["O", 0.4247, 0.5801, 0.5702], ["O", 0.28, 0.876, 0.6616], ["Zr", 0.791, 0.7416, 0.7041], ["Zr", 0.5211, 0.3337, 0.4397], ["O", 0.2711, 0.4695, 0.2665], ["Zr", 0.7897, 0.6004, 0.4898], ["O", 0.8324, 0.2372, 0.6834], ["O", 0.6087, 0.3805, 0.7665], ["O", 0.3818, 0.4313, 0.4498], ["O", 0.0422, 0.5145, 0.6377], ["Zr", 0.3415, 0.811, 0.3792], ["O", 0.0576, 0.6227, 0.7446], ["Zr", 0.8048, 0.1964, 0.3197], ["O", 0.9661, 0.2581, 0.4789], ["O", 0.6874, 0.9644, 0.7086], ["O", 0.2864, 0.7295, 0.5564], ["Zr", 0.1866, 0.2287, 0.6955], ["O", 0.4983, 0.3185, 0.3564], ["O", 0.1699, 0.0511, 0.656], ["O", 0.7598, 0.9853, 0.8188], ["O", 0.2255, 0.4893, 0.7025], ["O", 0.1811, 0.2419, 0.5177], ["O", 0.7764, 0.212, 0.3958], ["O", 0.1395, 0.4877, 0.4238], ["O", 0.791, 0.5519, 0.7008], ["Zr", 0.3795, 0.3749, 0.5512], ["O", 0.4829, 0.8537, 0.8833], ["Zr", 0.5053, 0.6413, 0.4203], ["O", 0.9432, 0.7892, 0.7607], ["O", 0.8833, 0.7784, 0.4411], ["O", 0.6704, 0.0078, 0.4761], ["H", 0.3066, 0.5363, 0.2367], ["H", 0.1063, 0.8728, 0.1995], ["H", 0.6434, 0.2912, 0.2689], ["H", 0.4448, 0.3051, 0.2092], ["H", 0.3003, 0.4598, 0.8222], ["H", 0.4222, 0.8572, 0.9099], ["H", 0.7, 0.7038, 0.9031], ["H", 0.3798, 0.2468, 0.8816]]}, "structure_after_r2scan": {"lattice_angstrom": [[10.97, 0.0, 0.0], [-5.485, 9.5, 0.0], [0.0, 0.0, 24.268]], "sites_fractional": [["W", 0.1386, 0.6628, 0.0562], ["S", 0.8054, 0.3284, 0.9913], ["S", 0.8058, 0.3304, 0.1209], ["W", 0.3059, 0.9962, 0.0563], ["S", 0.9726, 0.6628, 0.9909], ["S", 0.9707, 0.661, 0.1203], ["W", 0.1385, 0.1633, 0.0559], ["S", 0.8058, 0.8299, 0.9919], ["S", 0.8058, 0.829, 0.1208], ["W", 0.3057, 0.4966, 0.0565], ["S", 0.9717, 0.1629, 0.9915], ["S", 0.9727, 0.1633, 0.1212], ["W", 0.4727, 0.8298, 0.0566], ["S", 0.1391, 0.4963, 0.9917], ["S", 0.1387, 0.4965, 0.1211], ["W", 0.4723, 0.3296, 0.0562], ["S", 0.1393, 0.9963, 0.9915], ["S", 0.1387, 0.9969, 0.1201], ["W", 0.6385, 0.6624, 0.0562], ["S", 0.3058, 0.3301, 0.9914], ["S", 0.3052, 0.3293, 0.1207], ["W", 0.8059, 0.9968, 0.0566], ["S", 0.4717, 0.6632, 0.9921], ["S", 0.4726, 0.6627, 0.1214], ["W", 0.6394, 0.1629, 0.0566], ["S", 0.3062, 0.8296, 0.992], ["S", 0.3052, 0.8292, 0.1211], ["W", 0.8054, 0.4958, 0.0554], ["S", 0.4727, 0.1626, 0.9917], ["S", 0.4723, 0.1629, 0.121], ["W", 0.9722, 0.8287, 0.056], ["S", 0.6381, 0.4955, 0.9912], ["S", 0.6398, 0.4964, 0.1204], ["W", 0.9722, 0.3295, 0.0563], ["S", 0.6393, 0.9964, 0.9921], ["S", 0.6395, 0.9965, 0.1215], ["Zr", 0.0239, 0.41, 0.7146], ["O", 0.221, 0.3498, 0.6149], ["O", 0.9719, 0.585, 0.5242], ["Zr", 0.9178, 0.5824, 0.6113], ["Zr", 0.1501, 0.2793, 0.4403], ["O", 0.6294, 0.6663, 0.8815], ["Zr", 0.4957, 0.8705, 0.5229], ["O", 0.0973, 0.8096, 0.226], ["Zr", 0.0286, 0.2503, 0.5614], ["Zr", 0.1506, 0.9, 0.7194], ["O", 0.5505, 0.0314, 0.6365], ["Zr", 0.7541, 0.0506, 0.6325], ["O", 0.4086, 0.2257, 0.5056], ["O", 0.1874, 0.975, 0.5544], ["O", 0.4718, 0.1728, 0.6926], ["O", 0.4013, 0.7364, 0.4566], ["Zr", 0.4321, 0.154, 0.7728], ["O", 0.4936, 0.3718, 0.2348], ["Zr", 0.8186, 0.9277, 0.4571], ["O", 0.9299, 0.1112, 0.3007], ["O", 0.5712, 0.575, 0.3292], ["O", 0.3775, 0.6398, 0.3619], ["O", 0.7841, 0.5522, 0.847], ["O", 0.4412, 0.0166, 0.5335], ["Zr", 0.4638, 0.909, 0.7085], ["O", 0.637, 0.7479, 0.4952], ["O", 0.4064, 0.5176, 0.812], ["Zr", 0.8749, 0.5386, 0.7776], ["O", 0.421, 0.7194, 0.6656], ["Zr", 0.5881, 0.4904, 0.8276], ["O", 0.9636, 0.3803, 0.3093], ["O", 0.4649, 0.7654, 0.7673], ["Zr", 0.6456, 0.7003, 0.5793], ["O", 0.6889, 0.8126, 0.3911], ["O", 0.5854, 0.0912, 0.7729], ["O", 0.6455, 0.6641, 0.7686], ["Zr", 0.2743, 0.022, 0.4744], ["O", 0.1823, 0.6748, 0.3245], ["O", 0.9855, 0.1179, 0.6292], ["O", 0.445, 0.2748, 0.849], ["O", 0.2055, 0.3213, 0.3555], ["O", 0.2204, 0.8157, 0.4505], ["O", 0.8757, 0.3524, 0.7811], ["O", 0.0422, 0.234, 0.7409], ["O", 0.7176, 0.3736, 0.4725], ["Zr", 0.771, 0.2166, 0.4788], ["Zr", 0.4277, 0.1076, 0.3368], ["Zr", 0.7729, 0.689, 0.3595], ["O", 0.9921, 0.7791, 0.6527], ["O", 0.9725, 0.0867, 0.4096], ["O", 0.8162, 0.1929, 0.566], ["Zr", 0.0059, 0.9421, 0.596], ["Zr", 0.0681, 0.7695, 0.3052], ["O", 0.6023, 0.5943, 0.662], ["O", 0.2099, 0.1205, 0.4206], ["O", 0.4986, 0.9634, 0.3416], ["Zr", 0.4434, 0.5906, 0.7221], ["Zr", 0.7823, 0.132, 0.7639], ["O", 0.3988, 0.3775, 0.7129], ["O", 0.6014, 0.5067, 0.5334], ["Zr", 0.3775, 0.0586, 0.6101], ["O", 0.731, 0.4246, 0.6116], ["Zr", 0.0779, 0.0858, 0.3378], ["O", 0.6217, 0.8738, 0.5825], ["O", 0.9232, 0.9959, 0.5316], ["O", 0.2758, 0.1578, 0.2984], ["O", 0.8031, 0.858, 0.6405], ["O", 0.3231, 0.9333, 0.7646], ["O", 0.1457, 0.4646, 0.5417], ["O", 0.6257, 0.2004, 0.2854], ["O", 0.8459, 0.7147, 0.5644], ["O", 0.4333, 0.277, 0.6105], ["O", 0.4564, 0.1118, 0.422], ["Zr", 0.1598, 0.4835, 0.3375], ["O", 0.8861, 0.6091, 0.3301], ["Zr", 0.5854, 0.3856, 0.6737], ["O", 0.6542, 0.5491, 0.424], ["O", 0.9619, 0.8739, 0.3283], ["O", 0.2413, 0.9226, 0.3478], ["Zr", 0.4045, 0.3899, 0.303], ["Zr", 0.1623, 0.6197, 0.4908], ["O", 0.2266, 0.1017, 0.7553], ["Zr", 0.2609, 0.5697, 0.6139], ["Zr", 0.5955, 0.8057, 0.8309], ["O", 0.4295, 0.577, 0.573], ["O", 0.286, 0.8857, 0.6616], ["Zr", 0.7997, 0.7386, 0.7047], ["Zr", 0.5236, 0.3303, 0.4407], ["O", 0.2751, 0.4681, 0.2667], ["Zr", 0.7926, 0.5943, 0.4918], ["O", 0.839, 0.2334, 0.6847], ["O", 0.6168, 0.381, 0.7653], ["O", 0.3834, 0.4283, 0.4528], ["O", 0.0459, 0.507, 0.637], ["Zr", 0.3438, 0.8071, 0.379], ["O", 0.0647, 0.6017, 0.7471], ["Zr", 0.8069, 0.1928, 0.3201], ["O", 0.9691, 0.2571, 0.4796], ["O", 0.6875, 0.9641, 0.7098], ["O", 0.2914, 0.7282, 0.5571], ["Zr", 0.1911, 0.2345, 0.6928], ["O", 0.4975, 0.3144, 0.3577], ["O", 0.1721, 0.0495, 0.6557], ["O", 0.7648, 0.9863, 0.8205], ["O", 0.2325, 0.4793, 0.7013], ["O", 0.1814, 0.2355, 0.5184], ["O", 0.7798, 0.2087, 0.3965], ["O", 0.1408, 0.486, 0.4236], ["O", 0.8031, 0.5512, 0.7001], ["Zr", 0.3816, 0.3724, 0.5509], ["O", 0.4835, 0.8387, 0.8849], ["Zr", 0.5071, 0.6372, 0.4215], ["O", 0.956, 0.7869, 0.7596], ["O", 0.8827, 0.7721, 0.4426], ["O", 0.6743, 0.0047, 0.4762], ["H", 0.3174, 0.5439, 0.2405], ["H", 0.1126, 0.8907, 0.2051], ["H", 0.6439, 0.2883, 0.2687], ["H", 0.4431, 0.2909, 0.2112], ["H", 0.3135, 0.449, 0.8242], ["H", 0.3949, 0.8346, 0.8876], ["H", 0.7201, 0.7012, 0.8988], ["H", 0.3695, 0.2418, 0.8755]]}, "definitions": "The barrier for holes is the channel's valence edge less the insulator's, and that for electrons is the insulator's conduction edge less the channel's. By our own rule, the glass's valence edge passes over one filled level for every 20 anions, which in oxides usually puts it 0.2 to 0.7 eV under the highest, and with nitrogen can put it further. Its conduction edge passes over up to as many empty levels that are spread over fewer than ten atoms.", "run_times": ["r²SCAN and HSE06 on the channel in our DFT code, 2 runs (3 to 12 atoms): 22 to 28 s each on 16 vCPUs (AMD EPYC, Intel Xeon).", "melt, quench and vibrations of the glass with PET-MAD, 6 runs (99 atoms): 888 to 1,535 s each on 4 vCPUs (AMD EPYC, Intel Xeon).", "r²SCAN relaxation of the glass in our DFT code, 6 runs (99 atoms): 70 to 394 s each on 16 vCPUs (AMD EPYC, Intel Xeon).", "levels of the glass in our DFT code, once with HSE06 and twice with dielectric-dependent PBE0, 6 runs (99 atoms): 195 to 486 s each on 16 vCPUs (AMD EPYC, Intel Xeon).", "melt and quench of the film with PET-MAD, 16 runs (123 atoms): 1,994 to 2,267 s each on 4 vCPUs (AMD EPYC).", "relaxation of the sheet on the film with PET-MAD and D3, 16 runs (159 atoms): 308 to 803 s each on 4 vCPUs (AMD EPYC, Intel Xeon).", "r²SCAN+rVV10 relaxation of the stack in our DFT code, 16 runs (159 atoms): 62 to 184 s each on 16 vCPUs (AMD EPYC, Intel Xeon)."]}